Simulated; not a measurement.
{"series": "Ions by the loss of acac from Pt(acac)X, in the gas", "what_changes": "the ligand X", "about": "These values are gathered from the members' own records, and the series may have further members that aren't given here. A pair of members is compared in the methods that have both. The methods disagree on it if two put it in opposite orders, each by more than any stated margin, and it's otherwise too close to tell if one is within that margin. Signs are counted likewise. A percentage is null where the mean size is within the margin. Agreement between methods doesn't show that they're right.", "quantities": [{"quantity": "the threshold at 0 K of dissociative attachment, with the electron on what is lost, in eV", "methods_and_checks": ["A threshold is the least energy that an electron has to bring for the parts at rest, with no barrier or resonance calculated, and a negative one means that the step gives out energy. Single points in PySCF, in a triple-zeta basis with diffuse functions (quadruple zeta for CCSD(T)), on ωB97X-D3(BJ) structures, with a shared spin–orbit shift and, unless the value is vertical, zero-point energy. A member may never have been made. Each ion has the lowest form that any start reached. Other isomers weren't searched for, and may lie lower. Thresholds of attachment aren't checked against measurements."], "members": [{"member": "e⁻ + PtF(acac) → PtF + acac⁻ (X = F)", "ωB97M-V": 0.89, "PBE0-D3(BJ)": 1.14, "r²SCAN-D4": 1.47, "B2GP-PLYP-D3(BJ)": 1.13}, {"member": "e⁻ + Pt(NH2)(acac) → Pt(NH2) + acac⁻ (X = NH2, amido)", "ωB97M-V": 0.79, "PBE0-D3(BJ)": 0.84, "r²SCAN-D4": 0.98, "B2GP-PLYP-D3(BJ)": 0.86}, {"member": "e⁻ + Pt(OH)(acac) → Pt(OH) + acac⁻ (X = OH, hydroxo)", "ωB97M-V": 0.7, "PBE0-D3(BJ)": 0.78, "r²SCAN-D4": 0.87, "B2GP-PLYP-D3(BJ)": 0.77}, {"member": "e⁻ + Pt(acac)2 → Pt(acac) + acac⁻ (X = acac, acetylacetonato)", "ωB97M-V": 2.03, "PBE0-D3(BJ)": 2.15, "r²SCAN-D4": 2.33, "B2GP-PLYP-D3(BJ)": 2.22}], "agreement": {"margin": 0.05, "all methods": {"on_each_member's_sign": {"agree": 4, "disagree": 0}, "on_each_pair's_order": {"agree": 6, "disagree": 0}}, "PBE0-D3(BJ) against ωB97M-V": {"on_each_member's_sign": {"agree": 4, "disagree": 0}, "on_each_pair's_order": {"agree": 6, "disagree": 0}, "mean_difference": 0.125, "mean_absolute_difference_as_percent_of_the_mean_size": 11.3, "mean_absolute_difference_in_changes_between_members_as_percent_of_their_mean_size": 15.6}, "r²SCAN-D4 against ωB97M-V": {"on_each_member's_sign": {"agree": 4, "disagree": 0}, "on_each_pair's_order": {"agree": 6, "disagree": 0}, "mean_difference": 0.31, "mean_absolute_difference_as_percent_of_the_mean_size": 28.1, "mean_absolute_difference_in_changes_between_members_as_percent_of_their_mean_size": 32.8}, "B2GP-PLYP-D3(BJ) against ωB97M-V": {"on_each_member's_sign": {"agree": 4, "disagree": 0}, "on_each_pair's_order": {"agree": 6, "disagree": 0}, "mean_difference": 0.143, "mean_absolute_difference_as_percent_of_the_mean_size": 12.9, "mean_absolute_difference_in_changes_between_members_as_percent_of_their_mean_size": 15.4}}}, {"quantity": "the threshold at 0 K of dissociative ionisation, in eV", "methods_and_checks": ["A threshold is the least energy that an electron has to bring for the parts at rest, with no barrier or resonance calculated, and a negative one means that the step gives out energy. Single points in PySCF, in a triple-zeta basis with diffuse functions (quadruple zeta for CCSD(T)), on ωB97X-D3(BJ) structures, with a shared spin–orbit shift and, unless the value is vertical, zero-point energy. A member may never have been made. Each ion has the lowest form that any start reached. Other isomers weren't searched for, and may lie lower. The check that follows covers only the members that are marked as within it. On 16 measured thresholds of dissociative ionisation (of halomethanes, three hydrides and three carbonyls), ωB97M-V is off by a mean of 0.25 eV (2.1%), which passes the limit of 3% that was set beforehand, as do its trends."], "members": [{"member": "e⁻ + PtF(acac) → PtF⁺ + acac + 2 e⁻ (X = F)", "note": "The spin–orbit shift, which is only rough for a transition metal's ions, is 0.30 eV for this value. The singlet of PtF⁺ lies too close to its triplet to be sure of its spin.", "ωB97M-V": 13.47, "PBE0-D3(BJ)": 13.68, "r²SCAN-D4": 13.97, "B2GP-PLYP-D3(BJ)": 13.89}, {"member": "e⁻ + Pt(NH2)(acac) → Pt(NH2)⁺ + acac + 2 e⁻ (X = NH2, amido)", "ωB97M-V": 11.77, "PBE0-D3(BJ)": 11.91, "r²SCAN-D4": 12.28, "B2GP-PLYP-D3(BJ)": 12.23}, {"member": "e⁻ + Pt(OH)(acac) → Pt(OH)⁺ + acac + 2 e⁻ (X = OH, hydroxo)", "ωB97M-V": 12.49, "PBE0-D3(BJ)": 12.61, "r²SCAN-D4": 12.88, "B2GP-PLYP-D3(BJ)": 12.85}, {"member": "e⁻ + Pt(acac)2 → Pt(acac)⁺ + acac + 2 e⁻ (X = acac, acetylacetonato)", "ωB97M-V": 11.8, "PBE0-D3(BJ)": 11.77, "r²SCAN-D4": 11.86, "B2GP-PLYP-D3(BJ)": 12.02}], "agreement": {"margin": 0.05, "all methods": {"on_each_member's_sign": {"agree": 4, "disagree": 0}, "on_each_pair's_order": {"agree": 5, "disagree": 0, "too_close_to_tell": 1}}, "PBE0-D3(BJ) against ωB97M-V": {"on_each_member's_sign": {"agree": 4, "disagree": 0}, "on_each_pair's_order": {"agree": 5, "disagree": 0, "too_close_to_tell": 1}, "mean_difference": 0.11, "mean_absolute_difference_as_percent_of_the_mean_size": 1.0, "mean_absolute_difference_in_changes_between_members_as_percent_of_their_mean_size": 12.8}, "r²SCAN-D4 against ωB97M-V": {"on_each_member's_sign": {"agree": 4, "disagree": 0}, "on_each_pair's_order": {"agree": 5, "disagree": 0, "too_close_to_tell": 1}, "mean_difference": 0.365, "mean_absolute_difference_as_percent_of_the_mean_size": 2.9, "mean_absolute_difference_in_changes_between_members_as_percent_of_their_mean_size": 25.2}, "B2GP-PLYP-D3(BJ) against ωB97M-V": {"on_each_member's_sign": {"agree": 4, "disagree": 0}, "on_each_pair's_order": {"agree": 5, "disagree": 0, "too_close_to_tell": 1}, "mean_difference": 0.365, "mean_absolute_difference_as_percent_of_the_mean_size": 2.9, "mean_absolute_difference_in_changes_between_members_as_percent_of_their_mean_size": 13.5}}}, {"quantity": "the threshold at 0 K of dissociative attachment, with the electron on what remains, in eV", "methods_and_checks": ["A threshold is the least energy that an electron has to bring for the parts at rest, with no barrier or resonance calculated, and a negative one means that the step gives out energy. Single points in PySCF, in a triple-zeta basis with diffuse functions (quadruple zeta for CCSD(T)), on ωB97X-D3(BJ) structures, with a shared spin–orbit shift and, unless the value is vertical, zero-point energy. A member may never have been made. Each ion has the lowest form that any start reached. Other isomers weren't searched for, and may lie lower. Thresholds of attachment aren't checked against measurements."], "members": [{"member": "e⁻ + PtF(acac) → PtF⁻ + acac (X = F)", "ωB97M-V": 1.55, "PBE0-D3(BJ)": 1.6, "r²SCAN-D4": 1.65, "B2GP-PLYP-D3(BJ)": 1.56}, {"member": "e⁻ + Pt(NH2)(acac) → Pt(NH2)⁻ + acac (X = NH2, amido)", "ωB97M-V": 2.15, "PBE0-D3(BJ)": 2.16, "r²SCAN-D4": 2.29, "B2GP-PLYP-D3(BJ)": 2.14}, {"member": "e⁻ + Pt(OH)(acac) → Pt(OH)⁻ + acac (X = OH, hydroxo)", "ωB97M-V": 1.72, "PBE0-D3(BJ)": 1.72, "r²SCAN-D4": 1.82, "B2GP-PLYP-D3(BJ)": 1.67}, {"member": "e⁻ + Pt(acac)2 → Pt(acac)⁻ + acac (X = acac, acetylacetonato)", "ωB97M-V": 3.65, "PBE0-D3(BJ)": 3.69, "r²SCAN-D4": 3.7, "B2GP-PLYP-D3(BJ)": 3.85}], "agreement": {"margin": 0.05, "all methods": {"on_each_member's_sign": {"agree": 4, "disagree": 0}, "on_each_pair's_order": {"agree": 6, "disagree": 0}}, "PBE0-D3(BJ) against ωB97M-V": {"on_each_member's_sign": {"agree": 4, "disagree": 0}, "on_each_pair's_order": {"agree": 6, "disagree": 0}, "mean_difference": 0.025, "mean_absolute_difference_as_percent_of_the_mean_size": 1.1, "mean_absolute_difference_in_changes_between_members_as_percent_of_their_mean_size": 2.7}, "r²SCAN-D4 against ωB97M-V": {"on_each_member's_sign": {"agree": 4, "disagree": 0}, "on_each_pair's_order": {"agree": 6, "disagree": 0}, "mean_difference": 0.0975, "mean_absolute_difference_as_percent_of_the_mean_size": 4.3, "mean_absolute_difference_in_changes_between_members_as_percent_of_their_mean_size": 4.0}, "B2GP-PLYP-D3(BJ) against ωB97M-V": {"on_each_member's_sign": {"agree": 4, "disagree": 0}, "on_each_pair's_order": {"agree": 6, "disagree": 0}, "mean_difference": 0.0375, "mean_absolute_difference_as_percent_of_the_mean_size": 3.0, "mean_absolute_difference_in_changes_between_members_as_percent_of_their_mean_size": 11.4}}}]}